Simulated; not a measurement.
{"formula": "Cs2CeI4Br2", "space_group": "C2/m", "property": "spin–orbit splittings at the band edges", "method": {"name": "r²SCAN with spin–orbit coupling", "program": "dft", "known_error": "In our tests on 11 semiconductors with no atom heavier than tellurium, r²SCAN's split-off energies were typically 5% under the measured ones (in Carrier and Wei, arXiv:cond-mat/0403409), while its gaps are usually too narrow, and its spin splittings have had only one test against measurement (Sakano et al., arXiv:1205.3005)."}, "notes": ["The bands, and so the gap, were made self-consistent with spin–orbit coupling, with no atom moved.", "The crystal has an inversion, which with time reversal keeps every level twofold, so no band's spins are split.", "Coordinates of k are in the reciprocal axes of the conventional cell.", "The remaining notes are on the crystal's structure and ground state.", "r²SCAN leaves the 4f electron of trivalent Ce at the Fermi level, which can make an insulator a metal. A partly filled 4f shell has several states in r²SCAN, and a calculation can end in one that is up to 0.1 eV per atom above the lowest.", "With spin–orbit coupling a gap in r²SCAN+rVV10 is usually too narrow, so it needn't be nearer the real one than the gap without."], "caution": "The crystal's structure or ground state is in some doubt; see the notes after the results.", "structure": {"cell": {"a": 13.933, "b": 8.29, "c": 8.487, "beta": 127.98}, "sites": [["Cs", "4i", 0.2485, 0, 0.7732], ["Ce", "2a", 0, 0, 0], ["I", "8j", 0.0229, 0.2552, 0.2756], ["Br", "4i", 0.2492, 0, 0.2106]], "relaxed_in": "r²SCAN+rVV10", "starting_structure": "a calculated one, made by putting other elements into a structure from the Materials Project or the Crystallography Open Database and relaxing it with the learned potential PET-OMat"}, "values": {"r²SCAN_gap_without_the_coupling_eV": 0.93, "r²SCAN_gap_with_the_coupling_eV": 0.81, "valence_top_at": "Γ", "conduction_bottom_at": "zone-boundary point k = (1, 0, 0)", "valence_spin_splitting_meV": 0, "valence_spin_splitting_coefficient_α_eV_Å": 0, "conduction_spin_splitting_meV": 0, "conduction_spin_splitting_coefficient_α_eV_Å": 0}, "ground_state": {"method": "r²SCAN+rVV10", "program": "dft", "energy_above_hull_meV_per_atom": 7, "magnetic_order": "none"}, "notes_on_the_results": {"notes": ["Without the coupling, neither edge is a threefold level that lies clear of the other bands, so no split-off energy is given.", "The remaining notes are on the crystal's structure and ground state.", "At its size, the gap in r²SCAN+rVV10 is typically 20 to 40% too narrow, by our tests, and can be under half the real one.", "Its Ce comes out tetravalent, with no moment, which is doubtful in a compound without N, O, F or Cl: in our tests Ce was trivalent in all 30 such compounds that had a gap and a measured structure, though most of their formulas ask for that. So the real crystal, if it exists, may have moments on Ce, and then a narrower gap or none, whatever the method's usual error."]}, "run_times": {"this_property": ["r²SCAN single point, 2 runs (9 atoms): 25 s (3×3×3 k-mesh) and 43 s (5×5×5 k-mesh) on 4 vCPUs (Intel Xeon).", "r²SCAN single point with band energies (9 atoms, 4×4×4 k-mesh, bands at 106 k-points): 17 s on 16 vCPUs (Intel Xeon).", "r²SCAN single point with band energies (9 atoms, 4×4×4 k-mesh, bands at 22 k-points): 40 s on 4 vCPUs (Intel Xeon).", "r²SCAN+SOC single point with band energies (9 atoms, 48 k-points, with a search for the band edges over many further k-points): 20 s on 16 vCPUs (Intel Xeon).", "Together these used 17 vCPU-minutes."]}}